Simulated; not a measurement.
{"formula": "Pr2O3", "space_group": "Ia-3", "property": "electric field gradients and quadrupole couplings", "method": {"name": "r²SCAN", "program": "our DFT code", "known_error": "In our tests on 74 crystals, 83 quadrupole couplings of various elements lay typically 10% from the measured ones, and within 25% four times in five, though small ones can be far off."}, "notes": ["The gradients are for atoms at rest. Vzz is the tensor's principal value of largest size. A coupling is the size of eQVzz/h, for the isotope's tabulated quadrupole moment Q (Stone, IAEA, INDC(NDS)-0833, 2021). A site's number counts its element's sites in the structure's order.", "Any hyperfine field from the 4f moments of Pr is left out.", "The remaining notes are on the crystal's structure and ground state.", "Pr is calculated as trivalent, with its 4f electrons held in the core, so their moment and levels are left out. Its PAW file is pslibrary's, regenerated with an added f projector that was set by agreement with VASP.", "Pr's filled 4f level can really lie above the anions' bands, and narrow the gap greatly.", "The gap in r²SCAN is usually too narrow, unless a real 4f level lies inside it."], "caution": "Some of these results are doubtful; see the notes after them.", "values": {"sites": {"Pr1": {"Vzz_1e21_V_per_m2": null}, "Pr2": {"Vzz_1e21_V_per_m2": null}, "O": {"Vzz_1e21_V_per_m2": 1.22, "asymmetry": 0.83, "Vzz_axis": "at 28° to its shortest bond (to Pr)", "isotope": "17O", "quadrupole_coupling_size_MHz": 0.757, "highest_NQR_line_MHz": 0.206}}}, "structure": {"cell": {"a": 11.264}, "sites": [["Pr", "8a", 0, 0, 0], ["Pr", "24d", 0.2804, 0, 0.25], ["O", "48e", 0.1007, 0.1406, 0.6284]], "relaxed_in": "r²SCAN", "starting_structure": "a calculated one from the Materials Project"}, "ground_state": {"method": "r²SCAN", "program": "our DFT code", "energy_above_hull_meV_per_atom": 0, "magnetic_order_without_4f_moments": "none"}, "notes_on_the_results": {"notes": ["In 10²¹ V/m², Vzz comes out as +23.1 (asymmetry 0.00) at Pr1 and −11.0 (asymmetry 0.34) at Pr2. That isn't given as a value, since the 4f electrons are frozen as a round shell, which leaves out their own gradient.", "By Löwdin's projections, O's p orbital along the axis of Vzz holds 1.65 electrons, and the two across it 1.68 each on average. These counts move charge from anions to cations, so they compare only between sites with like neighbours, and to about 0.03 electron. In our tests an imbalance of under 0.2 electron followed the gradient poorly.", "Where the asymmetry is near 1, Vzz's sign and axis say little."]}, "run_times": {"this_property": ["Our DFT code, r²SCAN single point with electric field gradients (40 atoms, 4×4×4 k-mesh): 9 s on 16 vCPUs (AMD EPYC).", "Our DFT code, r²SCAN single point (40 atoms, 4×4×4 k-mesh): 24 s on 16 vCPUs (AMD EPYC).", "Together these used 8.8 vCPU-minutes."]}}